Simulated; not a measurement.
{"formula": "La3YO6", "space_group": "R-3", "property": "vacancy", "of": {"defect": "Y vacancy", "site": ["Y", "3a", 0, 0, 0], "charge": 0}, "method": {"name": "r²SCAN supercell, relaxed in a fixed cell", "program": "dft", "known_error": "In 25 pure metals the vacancy's energy was 0.3 eV from the measured one on average and up to 1.1 eV off, and five vacancies other than O's in compounds with a gap were 0.2 to 1.1 eV too low; no alloy or metallic compound was checked, and of magnetic compounds only two oxides, whose O vacancies were 0.3 and 0.9 eV too high."}, "notes": ["It is in a supercell of 60 atoms that repeats every 10.1 Å.", "In the compound the chemical potential of Y is at most its element's, and wherever it is lower, the vacancy costs less by as much.", "Only the neutral defect was calculated, though in a crystal with a gap a charged one may cost less.", "An element's sites are numbered in the order in which the structure lists them.", "The remaining notes are on the crystal's structure and ground state.", "The gap in r²SCAN is typically 20 to 30% too narrow, by our tests."], "caution": "Some of these results are doubtful; see the notes after them.", "structure": {"cell": {"a": 10.145, "c": 11.787}, "sites": [["La", "18f", 0.0384, 0.2661, 0.2089], ["Y", "3a", 0, 0, 0], ["Y", "3b", 0, 0, 0.5], ["O", "18f", 0.0274, 0.1845, 0.8776], ["O", "18f", 0.0303, 0.2121, 0.4056]], "relaxed_in": "r²SCAN", "starting_structure": "a calculated one from the Alexandria database"}, "values": {"formation_energy_with_its_atom_put_in_its_element_eV": 13.0, "the_same_with_no_atom_moved_eV": 15.18, "element_as": "hcp Y (space group P6_3/mmc, ferromagnetic in r²SCAN, unlike the real metal; the moments lower that metal by about 40 meV per Y atom)", "change_of_net_moment_muB": 1.0}, "ground_state": {"method": "r²SCAN", "program": "dft", "energy_above_hull_meV_per_atom": 4, "magnetic_order": "none"}, "notes_on_the_results": {"notes": ["Of the sites that DFT relaxed, the cheapest is Y1.", "Relaxing moves the nearest atoms: 6 O by between 0.32 Å inwards and 0.30 Å outwards. That counts only the distance from the site, and the whole move is up to 1.67 Å. The distances that shorten by 0.4 Å or more, to under 3.6 Å, are 1 O–O from 3.37 to 1.33 Å, 1 La–O from 3.98 to 2.77 Å, 1 La–O from 4.63 to 3.24 Å, 1 La–O from 3.98 to 3.43 Å, 1 O–O from 3.74 to 3.01 Å and 1 O–O from 4.87 to 3.42 Å.", "The crystal's gap in r²SCAN is 4.32 eV, and the vacancy leaves 1.0 empty states in it, about 1.2 eV above the valence band. Further empty levels lie down to about 0.2 eV under the conduction band, and its filled levels lie up to about 0.1 eV above the valence band.", "Many real oxides, nitrides and halides trap a hole on one or two anions beside a cation's vacancy, and a functional without exact exchange tends to spread it. So such a vacancy's empty levels may lie much deeper in the gap, and nothing here shows that it is a shallow acceptor.", "A learned potential (PET-OMat) gave DFT its first guesses. It also pushed the atoms around this vacancy to look for other minima, and the lowest that it reached in that way led DFT to the form that counts. Such a search can miss a still lower one. Four further starting structures for DFT had a new bond between two of the vacancy's anions. Those gave no clearly lower form. Also relaxed: Y2 from a starting structure with bonded anions, 0.57 eV higher (its largest move is O's 2.17 Å and its shortest new contact is O–O at 1.33 Å); Y1 from a starting structure with bonded anions, 0.74 eV higher (its largest move is O's 0.95 Å, its shortest new contact is O–O at 1.33 Å and its highest filled level lies about 0.3 eV above the valence band); Y2 from a pushed guess, 0.83 eV higher (its largest move is O's 1.27 Å and its shortest new contact is O–O at 1.33 Å); Y1 from the undistorted crystal, 1.47 eV higher; Y2 from the undistorted crystal, 1.98 eV higher.", "The remaining notes are on the crystal's structure and ground state.", "Learned potentials relaxed some other structures of this formula and put them higher, and DFT didn't calculate them, so one may still be lower."]}, "run_times": {"this_property": ["The learned potential PET-OMat, relaxations of a supercell with a vacancy (59 atoms, 2 defect positions): 62 s on 16 vCPUs (AMD EPYC).", "r²SCAN relaxation in a fixed cell, 17 runs (9 k-points): from 20 s (59 atoms, 6 steps) to 2.9 min (59 atoms, spin-polarised, 9 steps) on 16 vCPUs (AMD EPYC), summing to 21 min.", "r²SCAN single point, 23 runs (59 atoms, spin-polarised): from 20 s to 81 s (both of those: 9 k-points) on 16 vCPUs (AMD EPYC), summing to 21 min.", "r²SCAN single point, 2 runs (20 atoms): 12 s (27 k-points) and 18 s (54 k-points) on 4 vCPUs (AMD EPYC).", "Together these used 11 vCPU-hours.", "Its runs, timed or not, include those on the perfect crystal, but not any shared ones behind its element's energy."]}}